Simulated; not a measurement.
{"formula": "Li3CeS3", "space_group": "R-3", "property": "magnetic ground state among collinear orders", "method": {"name": "r²SCAN", "program": "dft", "known_error": "On compounds of Ce, Yb and the actinides in our tests, it told rightly whether a magnet has a net moment or is an antiferromagnet in 29 of 41, and gave moments to 30 of 43 that have no magnetic order. Its competing phases and elements may have used any of our builds. Put on one zero, their energies agreed within 0.13 meV per atom in nine of ten, but about one magnetic run in fifty ended in another state."}, "notes": ["The moments are spins alone, and a site's is that within a sphere whose radius is about 0.4 of its atom's shortest bond.", "r²SCAN leaves the 4f electron of trivalent Ce at the Fermi level, which can make an insulator a metal. A partly filled 4f shell has several states in r²SCAN, and a calculation can end in one that is up to 0.1 eV per atom above the lowest.", "The moment on Ce is the spin alone, without the orbital moment, which opposes the spin and is usually larger."], "caution": "Some of these results are doubtful; see the notes after them.", "values": {"magnetic_order": "ferromagnetic", "kind_of_order_is_decided_in_this_method": false, "net_moment_μB_per_formula_unit": 1.0, "magnetisation_T": 0.08, "site_moments_μB": {"Ce": 1.0}, "list_of_orders": [{"order": "spins opposed in all of the Ce–Ce pairs at 4.10 Å and all at 6.62 Å", "energy_meV_per_magnetic_atom": -0.2}, {"order": "spins opposed in all of the Ce–Ce pairs at 4.10 Å and none at 6.62 Å", "energy_meV_per_magnetic_atom": -0.2}, {"order": "spins opposed in 2/3 of the Ce–Ce pairs at 4.10 Å and none at 6.62 Å", "energy_meV_per_magnetic_atom": -0.2}, {"order": "spins opposed in 2/3 of the Ce–Ce pairs at 4.10 Å and all at 6.62 Å", "energy_meV_per_magnetic_atom": -0.1}, {"order": "parallel spins", "energy_meV_per_magnetic_atom": 0}]}, "structure": {"cell": {"a": 7.117, "c": 19.941}, "sites": [["Li", "18f", 0.0102, 0.3076, 0.1234], ["Ce", "6c", 0, 0, 0.3335], ["S", "18f", 0.0038, 0.3625, 0.9136]], "relaxed_in": "r²SCAN", "starting_structure": "a calculated one from the Alexandria database"}, "ground_state": {"method": "r²SCAN", "program": "dft", "energy_above_hull_meV_per_atom": 29}, "notes_on_the_results": {"notes": ["By their coarse meshes of k-points, the list's energies can be several meV off.", "The lowest orders that were compared lie within 1 meV per magnetic atom of each other, so in this method the crystal would order only below about 10 K, if at all, unless other pairs of spins couple more strongly.", "The magnetic order is undecided, since the lowest states are too close to rank with confidence. One of them has opposed spins and no net moment, and the values are for another.", "This is the lowest state found from 13 collinear starts. The list's distances and energies, per Ce, are from rougher runs with fewer k-points, on the structure relaxed from parallel spins. With the two compared states relaxed and with the full k-points, the best other state lies 0.1 meV per Ce higher. In the rougher runs, an opposed order at −0.2 meV per Ce has a gap in r²SCAN that is 0.15 eV wider than parallel spins'. The list leaves out further states, from −0.1 up.", "Beside the open 4f shell of trivalent Ce, the gap in r²SCAN usually opens at the 4f levels, and one of this size was typically a third of HSE06's in our tests."]}}